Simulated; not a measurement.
{"formula": "NaPdAlF6", "space_group": "P-31c", "property": "effective masses", "method": {"name": "r²SCAN without spin–orbit coupling or phonons, as the bare bands' conductivity masses, averaged over each edge's carriers at 300 K", "program": "The DFT code and BoltzTraP2 26.3.1"}, "notes": ["A carrier's mass is the harmonic mean over directions.", "The distance to the next band is the least at one k-point, among the states within 0.1 eV of the edge.", "A density-of-states mass is that of one band with both spins which would hold as many carriers.", "The moments are held in their order, which a real crystal may have lost at 300 K. Another order, even of nearly the same energy, can halve or double a heavy mass.", "Values are capped at 50 mₑ. A heavier mass is only rough, and the interpolation's noise can make it far too light.", "The remaining notes are on the crystal's structure and ground state.", "r²SCAN can choose the wrong magnetic order, or give one to a crystal that really has none."], "caution": "Some of these results are doubtful; see the notes after them.", "values": {"electron_mass_mₑ": 31, "electron_masses_by_direction_mₑ": {"in the ab plane": 22, "along c": "over 50"}, "electron_density_of_states_mass_mₑ": 22, "effective_density_of_conduction_states_at_300_K_per_cm3": 2.7e+21, "conduction_bottom_at": "M", "distance_to_the_next_conduction_band_of_its_spin_eV": 0.0, "distance_to_the_conduction_bottom_of_the_other_spin_eV": 2.75, "hole_mass_mₑ": 19, "hole_masses_by_direction_mₑ": {"in the ab plane": 13, "along c": "over 50"}, "hole_density_of_states_mass_mₑ": 17, "effective_density_of_valence_states_at_300_K_per_cm3": 1.8e+21, "valence_top_at": "Γ", "distance_to_the_next_valence_band_of_its_spin_eV": 0.0, "distance_to_the_valence_top_of_the_other_spin_eV": 0.35}, "structure": {"cell": {"a": 5.323, "c": 9.26}, "sites": [["Na", "2b", 0, 0, 0], ["Pd", "2c", "1/3", "2/3", 0.25], ["Al", "2d", "2/3", "1/3", 0.25], ["F", "12i", 0.0514, 0.385, 0.6394]], "relaxed_in": "r²SCAN", "starting_structure": "a calculated one from the Alexandria database"}, "ground_state": {"method": "r²SCAN", "program": "dft", "energy_above_hull_meV_per_atom": 28, "magnetic_order": "ferromagnetic", "kind_of_order_is_decided_in_this_method": false}, "notes_on_the_results": {"notes": ["Electrons, whose edge lies at M: 21.9 mₑ in the ab plane and 220 along c, with a harmonic mean of 31.3. Their density-of-states mass, that of one band with both spins which would hold as many carriers as all their valleys do, is 22.4 mₑ. At the edge's own wavevector, the next band of its spin lies 0.03 eV higher. Among the states within 0.1 eV of the edge, that vertical distance falls to zero. The other spin's edge lies about 2.75 eV higher.", "Holes, whose edge lies at Γ: 13.2 mₑ in the ab plane and 340 along c, with a harmonic mean of 19.4. Their density-of-states mass, that of one band with both spins which would hold as many carriers as all their valleys do, is 17.2 mₑ. Two bands of one spin meet at the edge, to within 5 meV. The other spin's edge lies about 0.35 eV lower.", "The gap of these bands, 2.39 eV, is well under HSE06's, 4.19, so their edges may be other states than the real ones, or have other shapes.", "The remaining notes are on the crystal's structure and ground state.", "The magnetic order is undecided, since the lowest states are too close to rank with confidence.", "Without a U, the gap in r²SCAN of a compound with moments on an open d shell can be several times too narrow."], "on_the_method": {"known_error": "We have no test on magnets or on bands as narrow as its electrons' and holes', whose masses depend strongly on the functional, and whose real carriers often hop as small polarons."}}, "run_times": {"this_property": ["r²SCAN single point with band energies, 4 runs (18 atoms, 196 k-points, spin-polarised): from 10 s (bands at 49 k-points) to 51 s (bands at 320 k-points) on 16 vCPUs (Intel Xeon), summing to 1.8 min.", "BoltzTraP2, band interpolation and Boltzmann transport (18 atoms, 14 bands, 49 irreducible k-points): 9 s on 4 vCPUs (Intel Xeon).", "Together these used 29 vCPU-minutes."]}}